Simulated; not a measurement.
{"formula": "Gd2OSeF2", "space_group": "P6_3/m", "property": "relaxed structure and formation energy", "method": {"name": "r²SCAN", "program": "dft", "known_error": "On oxides and halides in our tests, it missed measured formation enthalpies by 0.07 eV per atom and volumes by 1% on average. Its competing phases and elements may have used any of our builds. Put on one zero, their energies agreed within 0.13 meV per atom in nine of ten, but about one magnetic run in fifty ended in another state."}, "notes": ["A learned potential took the relaxation's first steps, and DFT finished it. No distortion of lower symmetry was looked for, except any that an order of spins or orbitals brings, so the crystal may be unstable against one.", "The hull is built from a list of measured and predicted phases of these elements, in the same method. Most of those were relaxed by a learned potential and then loosely by DFT, which in a few left the potential's cell as it was.", "A label such as Gd1 counts that element's sites, in the structure's order.", "Our list of phases has no other structure of this formula, so none was compared.", "The gap in r²SCAN is typically 20 to 30% too narrow, by our tests.", "r²SCAN can choose the wrong magnetic order, or give one to a crystal that really has none."], "caution": "Some of these results are doubtful; see the notes after them.", "values": {"formation_energy_eV_per_atom": -3.665, "energy_above_hull_meV_per_atom": 0, "cohesive_energy_eV_per_atom": 6.19, "band_gap_eV": 2.75, "gap_is_direct": true, "least_direct_gap_eV": 2.75, "density_g_per_cm3": 7.44, "volume_Å3_per_atom": 16.65, "magnetic_order": "antiferromagnetic", "kind_of_order_is_decided_in_this_method": false, "net_moment_μB_per_formula_unit": 0.0, "dimensions_of_bonding": 3, "is_polar": false, "nearest_neighbours_Å": {"Gd–O": 2.28, "Gd–F": 2.39, "Gd–Se": 3.05}, "neighbours": {"Gd1": "1 O at 2.29 Å, 6 F (3 at 2.39, 2 at 2.42 and 1 at 2.46 Å) and 2 Se at 3.07 Å", "Gd2": "3 O (1 at 2.28 and 2 at 2.30 Å), 1 F at 2.43 Å and 4 Se (2 at 3.05 and 2 at 3.07 Å) [1 more Se at 3.91 Å]", "O": "4 Gd (1 at 2.28, 1 at 2.29 and 2 at 2.30 Å)", "Se": "6 Gd (2 at 3.05 and 4 at 3.07 Å)", "F1": "4 Gd (2 at 2.39, 1 at 2.43 and 1 at 2.46 Å)", "F2": "3 Gd (1 at 2.39 and 2 at 2.42 Å)"}, "shortest_distances_of_other_pairs_Å": {"Gd–Gd": 3.55}, "lowest_mixture_of_other_formulas": [{"formula": "Gd2O2Se", "space_group": "P-3m1", "share_of_atoms": 0.417, "formation_energy_eV_per_atom": -3.336, "structure_is_from": "the Materials Project"}, {"formula": "GdF3", "space_group": "Pnma", "share_of_atoms": 0.333, "formation_energy_eV_per_atom": -4.412, "structure_is_by_analogy": true}, {"formula": "GdSeF", "space_group": "P4/nmm", "share_of_atoms": 0.25, "formation_energy_eV_per_atom": -3.158, "structure_is_by_analogy": true}], "energy_above_that_mixture_meV_per_atom": -15}, "structure": {"cell": {"a": 13.519, "c": 3.786}, "sites": [["Gd", "6h", 0.0555, 0.2898, 0.25], ["Gd", "6h", 0.118, 0.6028, 0.25], ["O", "6h", 0.4275, 0.0147, 0.25], ["Se", "6h", 0.487, 0.2814, 0.25], ["F", "6h", 0.0667, 0.7514, 0.25], ["F", "6h", 0.2089, 0.1071, 0.25]], "relaxed_in": "r²SCAN", "before_relaxation": {"source": "a calculated one from the Materials Project", "space_group": "P6_3/m", "cell": {"a": 13.606, "c": 3.81}, "sites": [["Gd", "6h", 0.0555, 0.2889, 0.25], ["Gd", "6h", 0.1179, 0.6023, 0.25], ["O", "6h", 0.4274, 0.0146, 0.25], ["Se", "6h", 0.4874, 0.2815, 0.25], ["F", "6h", 0.0671, 0.7517, 0.25], ["F", "6h", 0.2072, 0.1062, 0.25]]}}, "notes_on_the_results": {"notes": ["Through its 1 O, 2 Se and 6 F, Gd1 shares faces with 4 Gd, edges with 6 Gd, and corners with 4 Gd. Through its 3 O, 4 Se and 1 F, Gd2 shares faces with 4 Gd, edges with 6 Gd, and corners with 8 Gd.", "The formation energy is relative to ferromagnetic hcp Gd, O₂ molecules, trigonal Se and F₂ molecules.", "The relaxed crystal is itself among the listed phases, one from the Materials Project, and the Materials Project or the COD lists a sample in its space group.", "The magnetic order is undecided, since the lowest states are too close to rank with confidence.", "The band gap is direct, at Γ."]}, "run_times": {"relaxation_and_ground_state": ["The learned potential PET-OMat, first guess at the structure, which DFT may not use (36 atoms): 16 s on 4 vCPUs (AMD EPYC).", "r²SCAN single point, 52 runs (spin-polarised): from 15 s (36 atoms, 24 k-points) to 1.7 min (36 atoms, 90 k-points) on 16 vCPUs, summing to 27 min.", "r²SCAN relaxation (36 atoms, 24 k-points, spin-polarised, 5 steps): 37 s on 16 vCPUs (AMD EPYC).", "r²SCAN single point with band energies, 2 runs (36 atoms, 90 k-points, spin-polarised): 86 s (bands at 7 k-points) and 3.4 min (bands at 86 k-points) on 16 vCPUs (AMD EPYC).", "Together these used 8.7 vCPU-hours."]}}